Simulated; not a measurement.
{"formula": "La2RuAgN", "space_group": "P4/mmm", "property": "relaxed structure and formation energy", "method": {"name": "r²SCAN", "program": "dft", "known_error": "On compounds other than oxides and halides in our tests, it missed measured formation enthalpies by 0.06 eV per atom and volumes by 1.6% on average. Its competing phases and elements may have used any of our builds. Put on one zero, their energies agreed within 0.13 meV per atom in nine of ten, but about one magnetic run in fifty ended in another state."}, "notes": ["A learned potential took the relaxation's first steps, and DFT finished it. No distortion of lower symmetry was looked for, except any that an order of spins or orbitals brings, so the crystal may be unstable against one.", "The hull is built from a list of measured and predicted phases of these elements, in the same method. Most of those were relaxed by a learned potential and then loosely by DFT, which in a few left the potential's cell as it was.", "In our tests the cohesive energies of 22 transition metals missed by 0.4 eV per atom on average, and a compound carries its elements' errors in proportion.", "The states at the Fermi level are averaged over about 0.1 eV.", "The formation energy is relative to double hcp La, hcp Ru, fcc Ag and N₂ molecules.", "Our list of phases has no other structure of this formula, so none was compared."], "values": {"formation_energy_eV_per_atom": -0.692, "energy_above_hull_meV_per_atom": 60, "cohesive_energy_eV_per_atom": 5.05, "band_gap_eV": 0.0, "states_at_fermi_level_per_eV_per_atom": 0.38, "unenhanced_sommerfeld_coefficient_mJ_per_K2_per_mol_of_atoms": 0.9, "density_g_per_cm3": 7.72, "volume_Å3_per_atom": 21.53, "magnetic_order": "none", "dimensions_of_bonding": 3, "is_polar": false, "nearest_neighbours_Å": {"Ru–N": 1.92, "La–N": 2.65, "La–Ag": 3.27}, "neighbours": {"La": "2 N at 2.65 Å (180° apart), 4 Ru at 3.27 Å, 4 Ag at 3.27 Å and 6 La (4 at 3.74 and 2 at 3.84 Å)", "Ru": "2 N at 1.92 Å (180° apart), 8 La at 3.27 Å and 4 Ag at 3.74 Å", "Ag": "8 La at 3.27 Å and 4 Ru at 3.74 Å", "N": "2 Ru at 1.92 Å (180° apart) and 4 La at 2.65 Å [NRu₂La₄ octahedron]"}, "shortest_distances_of_other_pairs_Å": {"Ru–Ru": 3.84, "Ag–Ag": 3.84}, "lowest_mixture_of_other_formulas": [{"formula": "LaN", "space_group": "I4mm", "share_of_atoms": 0.4, "formation_energy_eV_per_atom": -1.531, "structure_is_from": "our own calculations"}, {"formula": "LaAg2", "space_group": "Imma", "share_of_atoms": 0.3, "formation_energy_eV_per_atom": -0.3, "structure_is_from": "the Materials Project"}, {"formula": "LaRu", "space_group": "P6_3/mmc", "share_of_atoms": 0.2, "formation_energy_eV_per_atom": -0.244, "structure_is_from": "OQMD"}, {"formula": "Ru", "share_of_atoms": 0.1}], "energy_above_that_mixture_meV_per_atom": 60}, "structure": {"cell": {"a": 5.293, "c": 3.844}, "sites": [["La", "2e", 0, 0.5, 0.5], ["Ru", "1a", 0, 0, 0], ["Ag", "1c", 0.5, 0.5, 0], ["N", "1b", 0, 0, 0.5]], "relaxed_in": "r²SCAN", "before_relaxation": {"source": "a calculated one from the Alexandria database", "space_group": "P4/mmm", "cell": {"a": 5.288, "c": 3.884}, "sites": [["La", "2e", 0, 0.5, 0.5], ["Ru", "1a", 0, 0, 0], ["Ag", "1c", 0.5, 0.5, 0], ["N", "1b", 0, 0, 0.5]]}}, "notes_on_the_results": {"notes": ["The LaN in the mixture lies 12 meV per atom below a measured form, which is in space group Fm-3m (COD 1537959).", "No lower state came from starting with parallel spins."]}, "run_times": {"relaxation_and_ground_state": ["The learned potential PET-MAD, first guess at the structure, which DFT may not use (5 atoms): 19 s on 4 vCPUs (AMD EPYC).", "r²SCAN single point, 5 runs (5 atoms): from 7 s (300 k-points, light settings) to 11 s (300 k-points, spin-polarised, light settings) on 4 vCPUs (AMD EPYC), summing to 48 s.", "r²SCAN relaxation (5 atoms, 350 k-points, 4 steps): 14 s on 4 vCPUs (AMD EPYC).", "r²SCAN single point with band energies (5 atoms, 432 k-points, bands at 213 k-points): 20 s on 4 vCPUs (AMD EPYC).", "Together these used 6.7 vCPU-minutes."]}}